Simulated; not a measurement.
{"reaction": "[Ge(OH)₅]⁻ + HF ⇌ [GeF(OH)₄]⁻ + H₂O", "what": "Exchange of hydroxide, oxide or water for HF, to give Ge(IV) with 1 × fluoride, at a net charge of −1", "ligand": {"name": "fluoride", "as_a_neutral_molecule": "HF", "SMILES_without_its_movable_protons,_and_with_its_donors_numbered": "[F-:1]"}, "about": "An equilibrium in water at 25 °C and infinite dilution, of the sort that decides what wet etches, cleans and polishes dissolve and keep in solution. A complex here has one central atom, and is given in its lowest form found, with whatever number of bound waters that has. Ions and ligands are crossed to fill series, so many of these species would really precipitate, polymerise or react further, or form too slowly to be seen, and none of that is considered.", "series": ["Exchange of hydroxide, oxide or water for HF, to give M(IV) with 1 × fluoride, at a net charge of −1", "Exchange of hydroxide, oxide or water for L, with a charge of 0, to give Ge(IV) with 1 × L, at a net charge of −1", "Exchange of hydroxide, oxide or water for HF, to give Ge(IV) with n × fluoride, at a net charge of −1", "Exchange of hydroxide, oxide or water for HF, to give Ge(IV) with 1 × fluoride, at a net charge of q"], "method": {"solvent": "There are two models of the water, both inside a continuum. The fuller one gives each solute 12 explicit outer waters, beyond any that are bound to its centre. The other has no outer waters. The continuum has no hydrogen bonds, and hydrates small or highly charged ions too weakly, so without outer waters a reaction that neutralises charge is often too favourable by many powers of ten.", "structures": "The learned potential OrbMol-v2, with a cheap continuum and corrections from DFT, searched the number of bound waters, the donors, the protons' places, the shape and the conformation. The lowest forms were then relaxed in B3LYP-D4 by PySCF, in C-PCM water with SMD's radii, with def2-SVP on H to F, def2-TZVP on heavier atoms (less the main groups' f functions), and diffuse functions on N, chalcogens and halogens. They were ranked by their free energy in ωB97M-V, the main method, less 8 kJ/mol for each bound water, which is our estimate of its gain from outer waters. The lowest was given outer waters, as were any close second and any likely form with one or two more bound waters, which may last only among outer ones. The lowest of those was then taken, by that method and the potential's vibrations, or by DFT's own where those were in doubt. It's used in every method. The model with no outer waters uses the form from which that cluster was begun, which needn't be its own lowest. Except under its clusters, a species is described below as it is with no outer waters.", "outer_waters": "The learned potential searched about 250 arrangements of the outer waters on that form, and B3LYP-D4 relaxed the whole of the likeliest cluster in which the solute keeps its protons and ligands. Its vibrations are from one-sided differences of DFT's forces, less the potential's estimate of their anharmonic error. A solute X has the chemical potential of X(H₂O)₁₂, less that of (H₂O)₁₂ at a twelfth of the liquid's concentration. One minimum so stands for the liquid's many arrangements. Bound waters may come off as it relaxes, which leaves more than 12 outer ones, and those further ones are subtracted at water's own chemical potential. The solute's conformation isn't searched again among the waters, so it may keep an inner hydrogen bond that they would really open. A free ligand, or an ion with only water's ligands, usually has the mean of two or three independent searches. Any CCSD(T) value with outer waters is ωB97M-V's, plus what CCSD(T) changes in the reaction without them, in which each proton is for this counted as H₃O⁺ less H₂O. There is none if a species has another form among the waters.", "free_energies": "All methods share the terms for nuclear motion: a rigid rotor with B3LYP-D4's unscaled harmonic vibrations, from differences of its forces, with Grimme's free-rotor entropy for modes under about 100 cm⁻¹. Small imaginary wavenumbers, which waters' nearly free turns often give, count as real. The terms include the spin's multiplicity and the symmetry number, which for a complex and its clusters is that of its donors on the nearest ideal polyhedron, halved if it's chiral and its ligand isn't. A linear complex has the whole molecule's, if that is larger. Other forms, conformers and orbital degeneracy aren't counted. Solutes are at 1 mol/L, and water is the pure liquid.", "energies": "Final energies are single points by PySCF, in the def2-TZVPD basis with density fitting, in SMD's continuum of water at 25 °C, with SMD18's radii for Br and I and at least 2 Å for each metal. Elements past Kr have def2's scalar-relativistic core potentials, and there is no other relativity, no spin–orbit coupling and no counterpoise correction. The second continuum is C-PCM, with 1.2 times the van der Waals radii (1.32 Å for H, and at least 2.4 Å for metals) and no surface tensions. The values in a vacuum are on the same structures. There most ions with two or more negative charges don't bind their last electrons, which only the basis holds in. CCSD(T) is a composite estimate of its basis limit in a vacuum, with ωB97M-V's solvation energy added: Hartree–Fock in quadruple zeta, MP2's correlation extrapolated from triple and quadruple zeta (both by PySCF), and Psi4's DLPNO-CCSD(T) less its local MP2 in triple zeta, with its normal cut-offs, but for a tight one on pairs and looser ones on triples. The bases are jun-cc-pV(n+d)Z for H, B to F and Al to Cl, cc-pwCVnZ for the d block, and aug-cc-pwCVnZ less its highest diffuse shell for the heavier p block, with core potentials from Cu on. The d block's outer cores and the heavier p block's d shells are correlated, and other cores are frozen. On 14 small reactions of ours, the local approximation was 0.014 eV (0.6% of their mean size) from canonical CCSD(T) on average, and at most 0.04 eV (3%), and bound every complex a little too weakly.", "water": "With outer waters, a water molecule's chemical potential is the step from (H₂O)₁₂ to (H₂O)₁₃, by the means of about 16 searches of each. Without them, it's that of one molecule in the continuum, at 55.34 mol/L.", "properties": "Charges, spins and Wiberg's bond orders are of ωB97M-V's orbitals in SMD, in intrinsic atomic orbitals that are built on the free atoms' Hartree–Fock orbitals. The frontier levels are that calculation's too, where the lowest empty one is often a diffuse state, and the dipole is about the centre of mass.", "tests": "Of 464 species that were searched again with twice the starts, 13 came out over 14 kJ/mol lower with outer waters, which is 2.5 powers of ten in a constant, and 13 as much higher. The largest fall was 25 kJ/mol. Of 925 searches of outer waters on ions that had several, 1 ended over 25 kJ/mol above their middle one, or the lower of two. Such a stray is left out, but wouldn't be noticed in a complex with a ligand, which nearly always has only one. In 189 reactions with no outer waters, ωB97M-V/def2-QZVPPD was 2.9 kJ/mol from the main method on average (4.2% of their free energies' mean size). In 189 reactions with no outer waters, ωB97M-V by Psi4 was 0.9 kJ/mol from the main method on average (1.3% of their free energies' mean size).", "runs": "The runs below include those on rival forms, whose warnings needn't apply to the forms that are used."}, "results": [{"model": "with 12 outer waters", "equation": "[Ge(OH)₅]⁻ + HF ⇌ [GeF(OH)₄]⁻ + H₂O", "known_error": "We found too few measured constants of this sort to check it. As a rough guide, this is the check of our binding constants. Against 553 binding constants that were measured, or follow from measured constants, ωB97M-V's values with 12 outer waters were 2.5 powers of ten off on average (50% of their mean size), with a mean error of +1.8.", "scatter": "Independent searches of one solute's outer waters scatter by about 6 kJ/mol, which here is a standard deviation of about 1.3 in the value.", "log₁₀ K of exchange": {"ωB97M-V": 5.8, "PBE0-D3(BJ)": 5.1, "r²SCAN-D4": 4.1, "CCSD(T)": 5.4}, "agreement": "The 4 methods agree in sign, and span 1.7, or 29% of ωB97M-V's value. They share the structures and the model of the water, whose errors aren't in that spread."}, {"model": "with no outer waters", "equation": "[Ge(OH)₅]⁻ + HF ⇌ [GeF(OH)₄]⁻ + H₂O", "known_error": "We found too few measured constants of this sort to check it. As a rough guide, this is the check of our binding constants. Against 553 binding constants that were measured, or follow from measured constants, ωB97M-V's values with no outer waters were 9.3 powers of ten off on average (185% of their mean size), with a mean error of +9.3.", "log₁₀ K of exchange": {"ωB97M-V": 10.2, "PBE0-D3(BJ)": 10.1, "r²SCAN-D4": 10.5, "LC-ωPBE-D3(BJ)": 10.5, "CCSD(T)": 9.8}, "agreement": "The 5 methods agree in sign, and span 0.7, or 7% of ωB97M-V's value. They share the structures and the model of the water, whose errors aren't in that spread.", "in_another_continuum": {"ωB97M-V in C-PCM": 10.7}}], "free_energy's_parts_kJ_per_mol": {"ωB97M-V energy in a vacuum": -60.0, "ωB97M-V SMD solvation": -6.3, "B3LYP-D4 nuclear motion, with spin and symmetry": 7.8, "total with no outer waters": -58.5, "ωB97M-V change to the model with outer waters": 25.2, "total with 12 outer waters": -33.3}, "species": [{"species": "[Ge(OH)₅]⁻", "spin": "singlet", "coordination_number": 5, "shape": "trigonal bipyramidal", "bonds_to_the_centre": [{"donor": "OH", "B3LYP-D4_lengths_Å": [1.829, 1.829, 1.833, 1.875, 1.911], "ωB97M-V_bond_orders": [0.68, 0.67, 0.67, 0.6, 0.57]}], "ωB97M-V_charges_e": {"Ge": 1.7, "OH, on average": -0.54}, "most_positive_proton": {"on": "O", "ωB97M-V_charge_e": 0.395, "B3LYP-D4_bond_length_Å": 0.97}, "ωB97M-V_levels_eV": {"highest filled": -10.426, "lowest empty": 0.683}, "ωB97M-V_dipole_D": 5.75, "ωB97M-V_SMD_solvation_energy_kJ_per_mol": -310.9, "CCSD_T1_diagnostic": 0.0137, "B3LYP-D4_zero_point_energy_kJ_per_mol": 178.2, "B3LYP-D4_symmetric_stretch_of_the_bonds_to_the_centre_cm⁻¹": 607, "symmetry_number": 6, "searched": {"relaxations by the learned potential": 264, "constitutions ranked by DFT": 7, "forms that DFT began to relax": 7}, "other_forms": [{"form": "[GeO(OH)₃]⁻", "spin": "singlet", "shape": "tetrahedral", "donors": {"OH": 3, "O": 1}, "free_energy_above_it_with_no_outer_waters_kJ_per_mol": {"ωB97M-V": 12.7, "PBE0-D3(BJ)": 8.2, "r²SCAN-D4": 15.8, "LC-ωPBE-D3(BJ)": 8.3}}], "its_clusters_with_outer_waters": [{"hydrogen_bonds_given_to_the_outer_waters": 5, "hydrogen_bonds_taken_from_them": 7, "ωB97M-V_charge_on_them_e": -0.33, "B3LYP-D4_bonds_to_the_centre_Å": {"OH": [1.814, 1.826, 1.83, 1.887, 1.918]}, "ωB97M-V_chemical_potential_less_that_with_no_outer_waters_kJ_per_mol": -2.9}, {"hydrogen_bonds_given_to_the_outer_waters": 3, "hydrogen_bonds_taken_from_them": 6, "ωB97M-V_charge_on_them_e": -0.33, "B3LYP-D4_bonds_to_the_centre_Å": {"OH": [1.812, 1.829, 1.837, 1.879, 1.902]}, "ωB97M-V_chemical_potential_less_that_with_no_outer_waters_kJ_per_mol": -7.5}, {"hydrogen_bonds_given_to_the_outer_waters": 5, "hydrogen_bonds_taken_from_them": 6, "ωB97M-V_charge_on_them_e": -0.28, "B3LYP-D4_bonds_to_the_centre_Å": {"OH": [1.824, 1.827, 1.827, 1.871, 1.932]}, "ωB97M-V_chemical_potential_less_that_with_no_outer_waters_kJ_per_mol": 8.0}]}, {"species": "HF", "spin": "singlet", "most_positive_proton": {"on": "F", "ωB97M-V_charge_e": 0.511, "B3LYP-D4_bond_length_Å": 0.936}, "ωB97M-V_most_negative_donor's_charge_e": -0.51, "ωB97M-V_levels_eV": {"highest filled": -14.327, "lowest empty": 2.126}, "ωB97M-V_dipole_D": 2.17, "ωB97M-V_SMD_solvation_energy_kJ_per_mol": -17.9, "CCSD_T1_diagnostic": 0.01, "B3LYP-D4_zero_point_energy_kJ_per_mol": 23.4, "symmetry_number": 1, "searched": {"relaxations by the learned potential": 88, "constitutions ranked by DFT": 1, "forms that DFT began to relax": 1}, "its_clusters_with_outer_waters": [{"hydrogen_bonds_given_to_the_outer_waters": 1, "hydrogen_bonds_taken_from_them": 2, "ωB97M-V_charge_on_them_e": 0.17, "ωB97M-V_chemical_potential_less_that_with_no_outer_waters_kJ_per_mol": -12.1}, {"hydrogen_bonds_given_to_the_outer_waters": 1, "hydrogen_bonds_taken_from_them": 1, "ωB97M-V_charge_on_them_e": 0.16, "ωB97M-V_chemical_potential_less_that_with_no_outer_waters_kJ_per_mol": -9.1}, {"hydrogen_bonds_given_to_the_outer_waters": 1, "hydrogen_bonds_taken_from_them": 2, "ωB97M-V_charge_on_them_e": 0.17, "ωB97M-V_chemical_potential_less_that_with_no_outer_waters_kJ_per_mol": -8.6}]}, {"species": "[GeF(OH)₄]⁻", "spin": "singlet", "coordination_number": 5, "shape": "trigonal bipyramidal", "opposite_each_other": ["F and OH"], "bonds_to_the_centre": [{"donor": "F", "B3LYP-D4_lengths_Å": [1.864], "ωB97M-V_bond_orders": [0.47]}, {"donor": "OH", "B3LYP-D4_lengths_Å": [1.814, 1.818, 1.818, 1.887], "ωB97M-V_bond_orders": [0.7, 0.69, 0.69, 0.59]}], "ωB97M-V_charges_e": {"Ge": 1.75, "F": -0.67, "OH, on average": -0.52}, "most_positive_proton": {"on": "O", "ωB97M-V_charge_e": 0.399, "B3LYP-D4_bond_length_Å": 0.97}, "ωB97M-V_levels_eV": {"highest filled": -10.603, "lowest empty": 0.686}, "ωB97M-V_dipole_D": 7.43, "ωB97M-V_SMD_solvation_energy_kJ_per_mol": -304.4, "CCSD_T1_diagnostic": 0.0137, "B3LYP-D4_zero_point_energy_kJ_per_mol": 148.5, "symmetry_number": 3, "searched": {"relaxations by the learned potential": 264, "constitutions ranked by DFT": 6, "forms that DFT began to relax": 6}, "B3LYP-D4_harmonic_wavenumbers_cm⁻¹": "138 143 241 275 280 286 303 314 352 354 373 451 536 618 638 647 854 939 944 970 3790 3791 3793 3800", "B3LYP-D4_atoms_Å": "Ge 0.000 0.000 0.000; F -1.056 -0.801 1.311; O -1.487 0.920 -0.496; O 1.048 0.606 1.350; O 0.245 -1.667 -0.683; O 1.130 0.846 -1.253; H -1.257 1.540 -1.206; H 1.775 1.127 0.975; H 0.864 -1.617 -1.428; H 0.825 0.708 -2.162", "its_clusters_with_outer_waters": [{"hydrogen_bonds_given_to_the_outer_waters": 4, "hydrogen_bonds_taken_from_them": 6, "ωB97M-V_charge_on_them_e": -0.23, "B3LYP-D4_bonds_to_the_centre_Å": {"F": [1.889], "OH": [1.793, 1.804, 1.823, 1.891]}, "ωB97M-V_chemical_potential_less_that_with_no_outer_waters_kJ_per_mol": 5.4}], "the_first_cluster's_B3LYP-D4_atoms_Å": "Ge 0.000 0.000 0.000; F -0.127 -1.169 1.479; O -1.802 -0.052 -0.061; O 0.780 1.144 1.140; O 0.921 -1.343 -0.819; O 0.182 1.170 -1.474; H -2.178 0.236 -0.926; H 1.144 1.984 0.762; H 1.099 -1.104 -1.747; H 0.063 0.673 -2.314; O -1.475 3.289 -1.406; H -1.735 3.477 -2.320; H -0.872 2.497 -1.463; O -2.033 -2.088 -3.242; H -2.405 -2.694 -3.900; H -1.695 -2.655 -2.494; O -0.115 5.234 -0.095; H -0.641 4.582 -0.627; H 0.124 5.936 -0.718; O -1.766 -3.331 1.357; H -1.211 -2.528 1.470; H -2.691 -3.028 1.509; O -4.356 -2.412 1.844; H -4.126 -1.451 1.918; H -4.909 -2.476 1.051; O -3.446 0.148 2.042; H -2.830 0.134 1.261; H -4.067 0.869 1.865; O 0.237 -0.581 -3.629; H 0.373 -0.295 -4.543; H -0.579 -1.137 -3.637; O -0.856 -3.448 -1.248; H -1.308 -3.495 -0.371; H -0.158 -2.767 -1.099; O 1.985 3.497 0.417; H 1.283 4.166 0.239; H 2.304 3.223 -0.472; O 2.584 2.287 -2.004; H 1.705 1.846 -1.845; H 2.455 2.823 -2.801; O 1.235 0.813 3.797; H 1.714 1.613 4.056; H 1.068 0.925 2.828; O -3.014 0.370 -2.508; H -3.973 0.351 -2.368; H -2.781 -0.536 -2.820"}], "run_times": ["a search by a learned potential (OrbMol-v2, with a cheap continuum), with single points by B3LYP-D4 in C-PCM water in PySCF, 4 runs (2 to 11 atoms): 18 to 78 s each on 8 vCPUs (AMD EPYC, Intel Xeon).", "relaxation of the likeliest forms by B3LYP-D4 in C-PCM water, in PySCF, 4 runs (2 to 11 atoms): 16 to 216 s each on 4 vCPUs (AMD EPYC).", "a search by a learned potential (OrbMol-v2, with a cheap continuum), with single points and forces by B3LYP-D4 in C-PCM water in PySCF, 2 runs (13 to 14 atoms): 85 to 104 s each on 8 vCPUs (AMD EPYC, Intel Xeon).", "relaxation of the likeliest forms by B3LYP-D4 in C-PCM water, in PySCF (14 atoms): 85 s on 8 vCPUs (Intel Xeon).", "vibrations by B3LYP-D4 in C-PCM water, in PySCF, 5 runs (2 to 11 atoms): 5 to 200 s each on 4 vCPUs (AMD EPYC, Intel Xeon).", "def2-TZVPD single points in PySCF, in four functionals in SMD water, and in ωB97M-V also in C-PCM and a vacuum, 10 runs (2 to 11 atoms): 9 to 176 s each on 4 vCPUs (AMD EPYC, Intel Xeon).", "a search for forms with more bound waters by a learned potential (OrbMol-v2, with a cheap continuum), with single points by B3LYP-D4 in C-PCM water in PySCF, 2 runs (13 to 14 atoms): 22 to 29 s each on 8 vCPUs (AMD EPYC).", "a search of outer waters by a learned potential (OrbMol-v2, with a cheap continuum), 7 runs (38 to 47 atoms): 374 to 795 s each on 32 vCPUs (AMD EPYC, Intel Xeon).", "relaxation with outer waters by B3LYP-D4 in C-PCM water, in PySCF, 7 runs (38 to 47 atoms): 313 to 612 s each on 16 vCPUs (AMD EPYC, Intel Xeon).", "vibrations with outer waters by B3LYP-D4 in C-PCM water, in PySCF, 11 runs (38 to 47 atoms): 856 to 1,317 s each on 32 vCPUs (AMD EPYC, Intel Xeon).", "def2-TZVPD single points in PySCF, in three functionals in SMD water, 4 runs (46 to 47 atoms): 666 to 766 s each on 16 vCPUs (AMD EPYC, Intel Xeon).", "def2-TZVPD single points in PySCF, in three functionals in SMD water, 3 runs (38 atoms): 551 to 857 s each on 8 vCPUs (AMD EPYC, Intel Xeon)."]}